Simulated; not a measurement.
{"formula": "Zn2NiWO6", "space_group": "P2_1/c", "property": "band gap and magnetic moments under pressure", "method": {"name": "r²SCAN+U (U = 2.4 eV on Ni and 3 eV on W), from cells of slightly less and more volume with the shape and atoms relaxed, at 0 K", "program": "dft", "known_error": "In our tests of r²SCAN on nine mostly stiff crystals without moments, the gap's dE/d ln V was on average 1.0 eV from the measured one and its dE/dP 7 meV per GPa, though a soft crystal's error per GPa can be many times that, and those tests say nothing of a magnet's slopes."}, "notes": ["The slopes leave out spin–orbit coupling, which can change them.", "The remaining notes are on the crystal's structure and ground state.", "In our tests on oxides of divalent Mn or Ni, the gap in r²SCAN with a U was mostly too narrow, by up to 1.8 eV.", "r²SCAN+U can choose the wrong magnetic order, or give one to a crystal that really has none."], "caution": "Some of these results are doubtful; see the notes after them.", "values": {"gap_slope_with_pressure_meV_per_GPa": -10.6, "gap_slope_with_log_volume_eV": 1.9, "least_direct_gap_slope_with_log_volume_eV": 0.94, "log_moment_slope_with_log_volume": 0.04, "hydrostatic_bulk_modulus_GPa": 180}, "structure": {"cell": {"a": 5.164, "b": 5.19, "c": 9.149, "beta": 123.45}, "sites": [["Zn", "4e", 0.2331, 0.0324, 0.7426], ["Ni", "2a", 0, 0, 0], ["W", "2d", 0.5, 0, 0.5], ["O", "4e", 0.1456, 0.0846, 0.2624], ["O", "4e", 0.236, 0.6687, 0.0545], ["O", "4e", 0.4218, 0.1869, 0.0777]], "relaxed_in": "r²SCAN+U (U = 2.4 eV on Ni and 3 eV on W)", "starting_structure": "a calculated one from the Materials Project"}, "ground_state": {"method": "r²SCAN+U", "program": "dft", "energy_above_hull_meV_per_atom": 87, "band_gap_eV": 2.75, "band_gap_with_spin_orbit_eV": 2.67, "magnetic_order": "antiferromagnetic"}, "notes_on_the_results": {"notes": ["With 2% less and more volume (steps of 0.02 in ln V), and the shape and atoms relaxed, in the same magnetic order, the pressure changes by +3.78 and −3.43 GPa, which is a bulk modulus of 180 GPa. Each 1% of volume changes a by 0.35%, b by 0.22% and c by 0.40%, and the angles too.", "The r²SCAN+U gap changes by −40 meV when squeezed and by +36 meV when stretched, so dE/d ln V is 1.90 eV and dE/dP is −10.6 meV per GPa.", "The least direct gap changes by −20 meV when squeezed and by +17 meV when stretched, so its dE/d ln V is 0.94 eV and its dE/dP is −5.2 meV per GPa.", "The integral of the spin density's size, which is 0.20 μB per atom, changes by −0.09% when squeezed and by +0.07% when stretched, so d ln m/d ln V is 0.04.", "A slope of under 1 eV in the volume is within the method's error, so even its sign is unsure."]}, "run_times": {"this_property": ["r²SCAN+U relaxation in a fixed cell, 7 runs (40 atoms, 96 k-points, spin-polarised): from 53 s (2 steps) to 1.9 min (4 steps) on 16 vCPUs (AMD EPYC), summing to 11 min.", "r²SCAN+U single point with band energies, 3 runs (40 atoms, 96 k-points, spin-polarised): from 48 s (bands at 34 k-points) to 74 s (bands at 56 k-points) on 16 vCPUs (AMD EPYC), summing to 3.2 min.", "Together these used 3.8 vCPU-hours."]}}